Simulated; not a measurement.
{"formula": "Y3InN", "space_group": "Pm-3m", "property": "surface energy and work function", "of": {"face": "(1 0 0)", "terminations": ["Y2N, with YIn at 2.40 Å beneath it as cut", "YIn, with Y2N at 2.41 Å beneath it as cut"]}, "method": {"name": "r²SCAN on a slab", "program": "dft", "known_error": "In our r²SCAN tests, work functions were 0.2 eV too low on average and up to 0.7 (37 faces of 16 crystals), and five elements' mean surface energies within 21% of measurement; compounds' are untested."}, "notes": ["The surface stress is rough: in our test on one face of a metal, it went from 0.8 to 1.9 N/m with the mesh and the thickness.", "The cut breaks 17.3 Y–In (3.40 Å), 17.3 Y–Y (3.40 Å) and 4.3 Y–N (2.40 Å) bonds per nm², for the two new faces together.", "The slab's two sides differ, so its energy and stress are their means, and any pair of numbers is in the order of the terminations.", "The slab is bare and stoichiometric. A learned potential (PET-OMat) chose its cut and starting positions, from which r²SCAN relaxed it, with its middle held. A reconstruction may have been missed, and no other thickness was tried."], "structure": {"cell": {"a": 4.81}, "sites": [["Y", "3c", 0, 0.5, 0.5], ["In", "1a", 0, 0, 0], ["N", "1b", 0.5, 0.5, 0.5]], "relaxed_in": "r²SCAN", "starting_structure": "a calculated one, made by putting other elements into a structure from the Materials Project or the Crystallography Open Database and relaxing it with the learned potential PET-OMat", "slab": {"atoms": 15, "thickness_A": 14.4, "surface_cell": {"a": 4.81, "b": 4.81, "gamma": 90.0}}}, "values": {"mean_surface_energy_J_per_m2": 1.17, "work_function_eV": [3.15, 3.16], "mean_tensile_surface_stress_averaged_over_directions_N_per_m": 1.8, "outer_atoms_move_out_from_slab_middle_A": [{"Y": 0.1, "N": -0.07}, {"Y": 0.0, "In": -0.22}]}, "ground_state": {"method": "r²SCAN", "program": "dft", "energy_above_hull_meV_per_atom": 0, "magnetic_order": "none"}, "run_times": {"this_property": ["The learned potential PET-OMat, first guess at the structure, which DFT may not use (5 atoms): 9 s on 4 vCPUs (Intel Xeon).", "The learned potential PET-OMat, screening and relaxations of candidate slabs, 3 runs (at most 112 atoms): from 25 s (1 face) to 1.9 min (7 faces) on 16 vCPUs, summing to 3.0 min.", "r²SCAN relaxation in a fixed cell (15 atoms, 64 k-points, cell with vacuum, 5 steps): 47 s on 4 vCPUs (Intel Xeon Platinum 8488C).", "r²SCAN relaxation in a fixed cell, 3 runs (cell with vacuum): from 39 s (25 atoms, 48 k-points, 4 steps) to 2.0 min (60 atoms, 24 k-points, 6 steps) on 16 vCPUs (AMD EPYC), summing to 3.4 min.", "r²SCAN single point, 4 runs: from 12 s (5 atoms, 2,016 k-points) to 63 s (15 atoms, 144 k-points, cell with vacuum) on 4 vCPUs, summing to 2.3 min.", "r²SCAN single point, 4 runs: from 20 s (10 atoms, 960 k-points) to 79 s (60 atoms, 40 k-points, cell with vacuum) on 16 vCPUs (AMD EPYC), summing to 2.9 min.", "Together these used 2.7 vCPU-hours.", "These runs were for 4 cuts of its faces together."]}}